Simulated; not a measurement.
{"formula": "RbKMnBr4", "space_group": "P2_1/m", "property": "orbital make-up of the electronic states", "method": {"name": "r²SCAN+U+rVV10 (U = 1.7 eV on Mn), with Löwdin's projections of the states", "program": "our DFT code", "known_error": "In our tests on eleven compounds of Cr to Ni, VASP's U, which acts on other orbitals than our DFT code's, gave the d states 1 to 9 points more of the valence edge, in one made the lowest empty state another band's, and moved the d states' centre up by up to 0.4 eV and the anion's p down by up to 0.6 in the five where those were compared, while another choice of orbitals often changes a share by 10 to 60% of itself."}, "notes": ["Our DFT code projects the states on free atoms' orbitals, made orthogonal by Löwdin's method, and our own script averages over energy, so counts and shares are approximate.", "A shell's centre is the mean energy of the middle 80% of its filled states, over all its element's atoms, and its marks are the means around their 10% and 90% points. Its count includes its share of the bonds, so a formally empty shell has one too.", "Energies are from the valence-band top, and states are counted down to −12 eV, or −17 for Rb 4p, K 3p and Br 4p. A shell may have gaps between its marks, so its centre is a mean and needn't be a level. Weight in a distant band can pull a mark far out, and the centre too.", "The U lowers the filled states of the shell that it acts on and raises the empty ones, so these figures depend on its size.", "The shares of the highest filled and the lowest empty state are means over any states that are degenerate with them. Those within 0.3 eV can differ, since a flatter band nearby can outweigh that state.", "These states are calculated without spin–orbit coupling, which would split Br 4p and Rb 4p.", "The remaining notes are on the crystal's structure and ground state.", "In our tests on five chlorides and bromides, the gap in r²SCAN with a U was up to 1.5 eV too narrow.", "r²SCAN+U+rVV10 can choose the wrong magnetic order, or give one to a crystal that really has none."], "caution": "Some of these results are doubtful; see the notes after them.", "values": {"filled_shells": {"Rb 4p": {"electrons_per_atom": 6.0, "centre_eV": -9.49, "lower_mark_eV": -9.5, "upper_mark_eV": -9.5}, "K 3p": {"electrons_per_atom": 6.0, "centre_eV": -12.23, "lower_mark_eV": -12.3, "upper_mark_eV": -12.2}, "Mn 3d": {"electrons_per_atom": 5.2, "centre_eV": -2.82, "lower_mark_eV": -3.5, "upper_mark_eV": -0.5}, "Br 4p": {"electrons_per_atom": 5.7, "centre_eV": -1.47, "lower_mark_eV": -2.9, "upper_mark_eV": -0.5}}, "shares_within_0.3_eV_of_the_valence_band_top_percent": {"Br 4p": 79, "Mn 3d": 20, "the rest": 2}, "shares_within_0.3_eV_of_the_conduction_band_bottom_percent": {"Mn 3d": 33, "Br 4p": 5, "the rest": 62}, "shares_of_the_highest_filled_state_percent": {"Br 4p": 81, "Mn 3d": 17, "the rest": 1}, "shares_of_the_lowest_empty_state_percent": {"Br 4p": 4, "Mn 3d": 4, "the rest": 93}}, "structure": {"cell": {"a": 7.4, "b": 7.42, "c": 9.276, "beta": 108.46}, "sites": [["Rb", "2e", 0.2362, 0.25, 0.4342], ["K", "2e", 0.2785, 0.25, 0.946], ["Mn", "2e", 0.7228, 0.25, 0.8065], ["Br", "2e", 0.9158, 0.25, 0.081], ["Br", "2e", 0.9141, 0.25, 0.6281], ["Br", "4f", 0.5084, 0.0073, 0.25]], "relaxed_in": "r²SCAN+U+rVV10 (U = 1.7 eV on Mn)", "starting_structure": "a calculated one from the Alexandria database"}, "ground_state": {"method": "r²SCAN+U+rVV10", "program": "our DFT code", "energy_above_hull_meV_per_atom": 28, "magnetic_order": "antiferromagnetic"}, "notes_on_the_results": {"notes": ["The highest energy at which Rb 4p holds most of the states is −9.46 eV, and the next band begins 5.90 eV above that. The highest energy at which K 3p holds most of the states is −12.16 eV, and the next band begins 2.60 eV above that.", "The rest of the states lies in shells that aren't named, such as most elements' outer s, or in no orbital, as between the atoms. At the conduction-band bottom it is so large that the named shells are a poor description. Most metals' empty p shells aren't projected on, so their neighbours' counts and shares take in part of that weight."]}, "run_times": {"this_property": ["Our DFT code, r²SCAN+U+rVV10 single point with density of states (28 atoms, 3×3×3 k-mesh, 252-point k-mesh for the density of states, spin-polarised): 2.7 min on 16 vCPUs (AMD EPYC)."]}}